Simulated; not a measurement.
{"formula": "MnSO4", "space_group": "Cmcm", "property": "Raman spectrum", "method": {"name": "harmonic modes at Γ, from force constants by displacements in r²SCAN+U, and Raman tensors by perturbation theory in PBEsol, with Placzek's formula for a powder's areas at 532 nm and 300 K, off resonance", "program": "The DFT code, with our own scripts for the modes, their symmetries and their areas", "known_error": "In our tests on 11 magnets with a gap, ten of them with a U, half of 62 measured Raman lines were met within 1.2%, and nine in ten within 3.8%."}, "notes": ["Strongest means of largest area. Widths aren't calculated, and a narrow line may stand taller.", "At third order the DFT code takes a magnet only in a GGA without a U, whose gap is usually far too narrow, and the response may then be several times too large. So the lines' areas, the permittivity and any longitudinal frequency are unsettled, and nothing that rests on them counts as a value.", "Only a few kinds of bond are examined in naming a mode's motion, so it may also stretch others.", "Scattering by magnons is left out.", "The remaining notes are on the crystal's structure and ground state.", "In our tests on oxides of divalent Mn or Ni, the gap in r²SCAN with a U was mostly too narrow, by up to 1.8 eV.", "r²SCAN+U can choose the wrong magnetic order, or give one to a crystal that really has none."], "caution": "Some of these results are doubtful; see the notes after them.", "values": {"lines_allowed_by_symmetry": 15, "strongest_line_cm-1": null, "strongest_line_percent_of_area": null, "strongest_line_efficiency_1e-9_per_cm_per_sr": null, "total_efficiency_1e-9_per_cm_per_sr": null, "lines": [{"frequency_cm-1": 130, "symmetry": "B3g", "area_percent_of_strongest": null, "kinetic_energy_and_motion": "O 73%, S 27%; shifts SO₄ groups"}, {"frequency_cm-1": 142, "symmetry": "B1g", "area_percent_of_strongest": null, "kinetic_energy_and_motion": "O 94%; turns SO₄ groups"}, {"frequency_cm-1": 174, "symmetry": "Ag", "area_percent_of_strongest": null, "kinetic_energy_and_motion": "O 70%, S 30%; shifts SO₄ groups"}, {"frequency_cm-1": 199, "symmetry": "B1g", "area_percent_of_strongest": null, "kinetic_energy_and_motion": "O 76%, S 24%; shifts SO₄ groups"}, {"frequency_cm-1": 240, "symmetry": "B2g", "area_percent_of_strongest": null, "kinetic_energy_and_motion": "O 100%; turns SO₄ groups"}, {"frequency_cm-1": 297, "symmetry": "B3g", "area_percent_of_strongest": null, "kinetic_energy_and_motion": "O 88%; turns SO₄ groups"}, {"frequency_cm-1": 438, "symmetry": "Ag", "area_percent_of_strongest": null, "kinetic_energy_and_motion": "O 100%; bends SO₄ groups"}, {"frequency_cm-1": 473, "symmetry": "B2g", "area_percent_of_strongest": null, "kinetic_energy_and_motion": "O 100%; bends SO₄ groups"}, {"frequency_cm-1": 591, "symmetry": "B1g", "area_percent_of_strongest": null, "kinetic_energy_and_motion": "O 74%, S 26%; bends SO₄ groups"}, {"frequency_cm-1": 593, "symmetry": "Ag", "area_percent_of_strongest": null, "kinetic_energy_and_motion": "O 75%, S 25%; bends SO₄ groups"}, {"frequency_cm-1": 662, "symmetry": "B3g", "area_percent_of_strongest": null, "kinetic_energy_and_motion": "O 83%, S 17%; bends SO₄ groups"}, {"frequency_cm-1": 984, "symmetry": "Ag", "area_percent_of_strongest": null, "kinetic_energy_and_motion": "O 91%; stretches S–O"}, {"frequency_cm-1": 996, "symmetry": "B1g", "area_percent_of_strongest": null, "kinetic_energy_and_motion": "O 56%, S 44%; stretches S–O antisymmetrically"}, {"frequency_cm-1": 1110, "symmetry": "Ag", "area_percent_of_strongest": null, "kinetic_energy_and_motion": "O 64%, S 36%; stretches S–O antisymmetrically"}, {"frequency_cm-1": 1239, "symmetry": "B3g", "area_percent_of_strongest": null, "kinetic_energy_and_motion": "O 56%, S 44%; stretches S–O antisymmetrically"}], "optical_modes_by_where_symmetry_allows_them": {"Raman": "5Ag + 4B1g + 2B2g + 4B3g", "infrared": "5B1u + 6B2u + 4B3u", "neither Raman nor infrared": "3Au"}, "mean_electronic_permittivity_in_PBEsol": null}, "structure": {"cell": {"a": 5.285, "b": 8.078, "c": 6.826}, "sites": [["Mn", "4a", 0, 0, 0], ["S", "4c", 0, 0.3536, 0.25], ["O", "8f", 0, 0.2544, 0.0709], ["O", "8g", 0.2302, 0.4622, 0.25]], "relaxed_in": "r²SCAN+U (U = 1.7 eV on Mn)", "starting_structure": "a measured one from the Crystallography Open Database"}, "ground_state": {"method": "r²SCAN+U", "program": "dft", "energy_above_hull_meV_per_atom": 0, "magnetic_order": "antiferromagnetic"}, "notes_on_the_results": {"notes": ["By the unsettled areas, the line of largest area, at 984 cm⁻¹ and of symmetry Ag, has an efficiency of 306 × 10⁻⁹ per cm and steradian, and 43% of the area of all the lines. Together, they have 704 × 10⁻⁹ per cm and steradian.", "In the vibration at 984 cm⁻¹, with the largest move of an atom taken as 0.1 Å, the first-order changes of length include +0.03 to +0.12 Å for S–O (1.46 to 1.50 Å long, and changing most at 1.50) and −0.06 to −0.04 Å for Mn–O (2.11 to 2.24 Å long, and changing most at 2.24).", "For the three strongest lines by the unsettled areas, the sites with at least 15% of the kinetic energy are: O2 (75%) and O1 (16%) in the Ag line at 984 cm⁻¹; O1 (62%) and S (36%) in the Ag line at 1110 cm⁻¹; O1 (55%) and S (44%) in the B3g line at 1239 cm⁻¹. An element's sites are numbered in the structure's order.", "With a least direct gap of only 2.42 eV in PBEsol, the Raman strengths are rough, and in our test a gap of 1.2 eV gave ZnO the wrong strongest line. They grow fast as a gap narrows, so any error in the gap shows in them, and a laser of 2.33 eV that is near the real gap, or above it, gives other strengths, by resonance.", "A separate calculation of its harmonic spectrum, by frozen waves, found no imaginary mode at its own wavevectors.", "The remaining notes are on the crystal's structure and ground state.", "In rougher runs, whose k-points may differ, another magnetic order lies only 1.2 meV per Mn above the one that is given, and has a gap in r²SCAN+U that is about 0.6 eV narrower."]}, "run_times": {"this_property": ["r²SCAN+U finite-difference Γ-point phonons with their ground state (12 atoms, 60 k-points, spin-polarised): 2.8 min on 16 vCPUs (AMD EPYC).", "PBEsol single point, 2 runs (12 atoms, spin-polarised): 8 s (60 k-points) and 23 s (288 k-points) on 4 vCPUs (AMD EPYC).", "PBEsol DFPT Raman tensors and χ⁽²⁾ with their ground state (12 atoms, 100 k-points, 144-point k-mesh for the field's response in a reduced basis, spin-polarised): 8.2 min on 16 vCPUs (AMD EPYC).", "PBEsol single point with band energies, 2 runs (12 atoms, 288 k-points, spin-polarised): 14 s (bands at 126 k-points) and 14 s (bands at 76 k-points) on 16 vCPUs (AMD EPYC).", "Together these used 3.1 vCPU-hours."]}}